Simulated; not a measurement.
{"formula": "La2MgNi9", "space_group": "R3m", "property": "magnetocrystalline anisotropy and orbital moments", "method": {"name": "r²SCAN with spin–orbit coupling, in the projected form, by second variation, summed by tetrahedra, without the spins' canting", "program": "dft", "known_error": "On 20 ferromagnetic metals in our tests, given their measured structures and orders, it had the measured easy direction for 16 and the anisotropy constant within a factor of two for 10, but another order can reverse its sign. r²SCAN has no unique form for spins that can tilt. On 60 random magnets with small cells, in the DFT code but with smearing, older PAW data and coarser k-meshes, the spin–orbit part in its multicollinear form, which we trust less, differed from the projected form's by a median of 21%, and had the other sign for 6."}, "notes": ["The anisotropy is for 0 K, and includes the dipolar energy. We haven't tested the orbital moments against measurements.", "An element's sites are numbered as they come in the structure."], "caution": "The crystal's structure or ground state is in some doubt; see the notes after the results.", "values": {"anisotropy_constant_MJ_per_m3": -0.17, "anisotropy_energy_meV_per_magnetic_atom": -0.021, "easy_plane_at_right_angles_to": "c", "direction_is_clear_of_the_k_point_error": true, "spin_magnetisation_T": 0.15, "orbital_moments_μB": {"spins along c": {"La1": -0.003, "La2": -0.006, "Ni1": 0.021, "Ni2": 0.011, "Ni3": 0.022, "Ni4": 0.019, "Ni5": 0.027}, "spins along a": {"La1": -0.004, "La2": -0.004, "Ni1": 0.03, "Ni2": 0.014, "Ni3": 0.027, "Ni4": 0.022, "Ni5": 0.025}}}, "structure": {"cell": {"a": 4.972, "c": 24.035}, "sites": [["La", "3a", 0, 0, 0], ["La", "3a", 0, 0, 0.1464], ["Mg", "3a", 0, 0, 0.2805], ["Ni", "3a", 0, 0, 0.4742], ["Ni", "3a", 0, 0, 0.6404], ["Ni", "3a", 0, 0, 0.8084], ["Ni", "9b", 0.1659, 0.8341, 0.3928], ["Ni", "9b", 0.1661, 0.8339, 0.558]], "relaxed_in": "r²SCAN", "starting_structure": "a calculated one from the Materials Project"}, "ground_state": {"method": "r²SCAN", "program": "dft", "energy_above_hull_meV_per_atom": 4, "magnetic_order": "ferromagnetic", "kind_of_order_is_decided_in_this_method": false}, "notes_on_the_results": {"notes": ["Spin–orbit coupling is added to the collinear state by second variation. In r²SCAN the spin moments within atomic spheres are La1 −0.07, La2 −0.06, Ni1 0.38, Ni2 0.21, Ni3 0.37, Ni4 0.30, Ni5 0.35 μB.", "The spins lie in the plane at right angles to c. Along c they cost 0.0208 meV per magnetic atom more, so K = −0.175 MJ/m³, to within about 0.044 from the k-points and how they are summed.", "In meV per magnetic atom, the energy along a less that along c is made of −0.0147 from spin–orbit coupling in second variation with smearing, −0.0063 from removing the smearing and +0.0002 from the dipolar fields between the atoms (without a sample's shape). Half the change in each element's spin–orbit energy is La +0.0023, Mg +0.0000, Ni −0.0169. That splits what two elements cause together equally between them, and would add up to the first part if second order were exact.", "Orbital moments are means over a site's atoms, projected on orthogonalised (Löwdin) atomic orbitals, in second variation, and positive where parallel to the atom's spin.", "The anisotropy field 2|K|/M would be 2.97 T, but no field, magnetic hardness or energy product is given as a value where μ₀M is under 0.2 T.", "The dipolar part is summed over the spin density of the run without spin–orbit coupling. It leaves out each atom's field on itself, taking an atom to be all the points that lie nearest to it.", "In its projected form, r²SCAN sees the spin density only along the direction that is being tested, so a tilt of the spins away from that direction has no exchange field. Symmetry lets the spins cant when they lie along some of these directions. The projected form leaves out the energy of that canting, which can exceed the whole anisotropy, and reverse its sign.", "The finest k-mesh has 2,048 points. The directions' energies are summed on it by tetrahedra, which have no smearing but converge more slowly with the k-mesh. The density, the spin and orbital moments and the elements' shares have a Gaussian smearing of 0.1 eV. The PAW data and the cutoff, of 528 eV, are the defaults of the DFT code.", "The remaining notes are on the crystal's structure and ground state.", "The magnetic order is undecided, since the lowest states are too close to rank with confidence. DFT often gives a metal weak moments that the real one lacks, so this one's may not be real."]}, "run_times": {"this_property": ["r²SCAN single point (12 atoms, 256 k-points, spin-polarised): 53 s on 4 vCPUs (Intel Xeon).", "NumPy and SciPy, dipolar sum over the spin density: 8 s on 4 vCPUs (Intel Xeon).", "r²SCAN single point with force-theorem magnetic anisotropy, continued from the converged state (12 atoms, 256 k-points, 2,048-point k-mesh for the non-self-consistent bands, spin-polarised): 7.2 min on 4 vCPUs (Intel Xeon).", "Together these used 33 vCPU-minutes."]}}